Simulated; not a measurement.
{"formula": "Sr4AlTaO8", "space_group": "Cmmm", "property": "refractive index and optical absorption", "method": {"name": "r²SCAN by independent particles, moved to HSE06's gap, without excitons, local fields, phonons or spin–orbit coupling", "program": "dft", "known_error": "In our tests on 54 crystals with direct gaps over 1.2 eV, it missed the refractive index measured below the gap by 3% on average, while Abbe numbers were about a quarter too high, and absorption near the edge was often only half the measured."}, "notes": ["The onsets share the error of HSE06's gap. In our tests on 35 oxides of early transition metals to which it gave over 4 eV, HSE06's gap was always wider than the measured one, mostly an edge of absorption, by 1.0 eV on average.", "Coordinates of k are in the reciprocal axes of the conventional cell.", "The remaining notes are on the crystal's structure and ground state.", "In a wide-gap oxide of Ti, V, Nb, Ta, Mo or W, the gap in r²SCAN is typically 0 to 15% below the measured edge of absorption, by our tests."], "structure": {"cell": {"a": 5.476, "b": 12.657, "c": 5.464}, "sites": [["Sr", "4i", 0, 0.3502, 0], ["Sr", "4j", 0, 0.1448, 0.5], ["Al", "2a", 0, 0, 0], ["Ta", "2c", 0.5, 0, 0.5], ["O", "4i", 0, 0.1555, 0], ["O", "4j", 0, 0.3405, 0.5], ["O", "8o", 0.2461, 0, 0.2469]], "relaxed_in": "r²SCAN", "starting_structure": "a guess, made by putting other elements into another crystal's structure, and relaxing or resizing it with learned potentials"}, "values": {"refractive_index_at_long_wavelengths": 1.92, "electronic_permittivity": 3.67, "refractive_index_at_589_nm": 1.95, "refractive_index_at_589_nm_by_polarisation": {"along a": 1.96, "along b": 1.94, "along c": 1.95}, "birefringence_at_long_wavelengths": 0.011, "birefringence_at_589_nm": 0.014, "abbe_number": 38, "onset_of_direct_absorption_at_1_per_μm_eV": 5.28, "onset_above_band_gap_eV": 0.32, "onset_of_direct_absorption_at_10_per_μm_eV": 5.47, "direct_absorption_at_589_nm_per_μm": 0, "efficiency_of_an_ideal_solar_cell_0.5_μm_thick_by_direct_absorption_percent": 0.0}, "ground_state": {"method": "r²SCAN", "program": "dft", "energy_above_hull_meV_per_atom": 0, "magnetic_order": "none"}, "notes_on_the_results": {"notes": ["Every transition is moved up by 1.04 eV, which makes the least direct gap 5.13 eV, as in HSE06. The band gap in HSE06 is 4.97 eV, and without phonons nothing is absorbed between the two.", "The transition across r²SCAN's least direct gap, at the zone-boundary point k = (0, 1, 0), is forbidden or nearly so: its Kane energy 2|p|²/m is under 0.01 eV. The first transition at that point whose mean Kane energy is 1 eV or more lies 1.40 eV higher.", "Up to 12 eV, the mean ε₂, smoothed, has peaks of 2.4 at 5.8 eV, 4.1 at 7.7 eV and 4.4 at 10.2 eV."]}, "run_times": {"this_property": ["HSE06 single point with band energies (14 atoms, 36 k-points, bands at 6 k-points): 18 s on 16 vCPUs (AMD EPYC).", "r²SCAN single point with independent-particle optics, 2 runs (14 atoms, 96 k-points): 14 s (1 k-point for the optics, 50 empty bands) and 2.7 min (67 empty bands) on 4 vCPUs (AMD EPYC).", "Together these used 17 vCPU-minutes."]}}